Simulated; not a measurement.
{"formula": "Sr2Rh3AgSn4", "space_group": "P-4m2", "property": "electric field gradients and quadrupole couplings", "method": {"name": "r²SCAN", "program": "dft", "known_error": "In our tests on 74 crystals, 83 quadrupole couplings of various elements lay typically 10% from the measured ones, and within 25% four times in five, though small ones can be far off."}, "notes": ["The gradients are for atoms at rest. Vzz is the tensor's principal value of largest size. A coupling is the size of eQVzz/h, for the isotope's tabulated quadrupole moment Q (Stone, IAEA, INDC(NDS)-0833, 2021). A site's number counts its element's sites in the structure's order.", "Spin–orbit coupling is left out, which can move the gradients at and beside Sn. In our tests it moved some heavy elements' by next to nothing, and Bi's in Bi₂Se₃ by over half."], "values": {"sites": {"Sr": {"Vzz_1e21_V_per_m2": 1.81, "asymmetry": 0.65, "Vzz_axis": "along c", "isotope": "87Sr", "quadrupole_coupling_size_MHz": 13.3, "highest_NQR_line_MHz": 2.15}, "Rh1": {"Vzz_1e21_V_per_m2": 1.59, "asymmetry": 0.0}, "Rh2": {"Vzz_1e21_V_per_m2": -1.03, "asymmetry": 0.51}, "Ag": {"Vzz_1e21_V_per_m2": 6.08, "asymmetry": 0.0}, "Sn1": {"Vzz_1e21_V_per_m2": -5.39, "asymmetry": 0.0}, "Sn2": {"Vzz_1e21_V_per_m2": -7.63, "asymmetry": 0.0}, "Sn3": {"Vzz_1e21_V_per_m2": 5.22, "asymmetry": 0.45}}}, "structure": {"cell": {"a": 4.658, "c": 10.579}, "sites": [["Sr", "2g", 0, 0.5, 0.2473], ["Rh", "1a", 0, 0, 0], ["Rh", "2g", 0, 0.5, 0.6229], ["Ag", "1b", 0.5, 0.5, 0], ["Sn", "1c", 0.5, 0.5, 0.5], ["Sn", "1d", 0, 0, 0.5], ["Sn", "2g", 0, 0.5, 0.8696]], "relaxed_in": "r²SCAN", "starting_structure": "a calculated one from the Alexandria database"}, "ground_state": {"method": "r²SCAN", "program": "dft", "energy_above_hull_meV_per_atom": 52, "magnetic_order": "none"}, "notes_on_the_results": {"notes": ["At Rh1, Rh2, Ag, Sn1, Sn2 and Sn3, a coarser mesh of k-points may change the gradient by up to a quarter, or by 0.04 × 10²¹ V/m² where it is small."]}, "run_times": {"this_property": ["r²SCAN single point with electric field gradients (10 atoms, 1,690 k-points): 28 s on 16 vCPUs (AMD EPYC).", "r²SCAN single point with electric field gradients (10 atoms, 784 k-points): 57 s on 4 vCPUs (AMD EPYC).", "Together these used 11 vCPU-minutes."]}}